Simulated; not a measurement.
{"formula": "ZnS", "space_group": "P3m1", "property": "band gap", "method": {"name": "HSE06, without phonons or spin–orbit coupling, but for the values that name the coupling", "program": "dft", "known_error": "In our tests on 150 semiconductors to which it gave 1 to 4 eV, HSE06 missed the measured gap by 0.3 eV on average, and was up to about 1 eV too narrow in ionic ones."}, "structure": {"cell": {"a": 3.81, "c": 74.709}, "sites": [["Zn", "1a", 0, 0, 0], ["Zn", "1a", 0, 0, 0.0834], ["Zn", "1a", 0, 0, 0.1668], ["Zn", "1a", 0, 0, 0.2502], ["Zn", "1a", 0, 0, 0.3752], ["Zn", "1a", 0, 0, 0.5002], ["Zn", "1a", 0, 0, 0.6252], ["Zn", "1a", 0, 0, 0.7501], ["Zn", "1a", 0, 0, 0.8751], ["Zn", "1b", "1/3", "2/3", 0.0417], ["Zn", "1b", "1/3", "2/3", 0.2085], ["Zn", "1b", "1/3", "2/3", 0.3335], ["Zn", "1b", "1/3", "2/3", 0.4169], ["Zn", "1b", "1/3", "2/3", 0.5419], ["Zn", "1b", "1/3", "2/3", 0.6668], ["Zn", "1b", "1/3", "2/3", 0.7918], ["Zn", "1b", "1/3", "2/3", 0.9167], ["Zn", "1c", "2/3", "1/3", 0.1251], ["Zn", "1c", "2/3", "1/3", 0.2919], ["Zn", "1c", "2/3", "1/3", 0.4586], ["Zn", "1c", "2/3", "1/3", 0.5835], ["Zn", "1c", "2/3", "1/3", 0.7085], ["Zn", "1c", "2/3", "1/3", 0.8334], ["Zn", "1c", "2/3", "1/3", 0.9584], ["S", "1a", 0, 0, 0.0522], ["S", "1a", 0, 0, 0.1356], ["S", "1a", 0, 0, 0.219], ["S", "1a", 0, 0, 0.3439], ["S", "1a", 0, 0, 0.469], ["S", "1a", 0, 0, 0.5939], ["S", "1a", 0, 0, 0.7189], ["S", "1a", 0, 0, 0.8438], ["S", "1a", 0, 0, 0.9688], ["S", "1b", "1/3", "2/3", 0.0104], ["S", "1b", "1/3", "2/3", 0.1772], ["S", "1b", "1/3", "2/3", 0.3023], ["S", "1b", "1/3", "2/3", 0.3857], ["S", "1b", "1/3", "2/3", 0.5106], ["S", "1b", "1/3", "2/3", 0.6356], ["S", "1b", "1/3", "2/3", 0.7605], ["S", "1b", "1/3", "2/3", 0.8855], ["S", "1c", "2/3", "1/3", 0.0938], ["S", "1c", "2/3", "1/3", 0.2606], ["S", "1c", "2/3", "1/3", 0.4273], ["S", "1c", "2/3", "1/3", 0.5523], ["S", "1c", "2/3", "1/3", 0.6772], ["S", "1c", "2/3", "1/3", 0.8022], ["S", "1c", "2/3", "1/3", 0.9271]], "relaxed_in": "r²SCAN", "starting_structure": "a calculated one from the Materials Project"}, "values": {"band_gap_eV": 3.38, "gap_type": "direct", "valence_top_at": "Γ", "conduction_bottom_at": "Γ", "least_direct_gap_eV": 3.38, "band_gap_with_spin_orbit_eV": 3.36}, "measured": ["Measured on ZnS (sphalerite, F-43m): band gap 3.6 eV (at Γ).", "Measured on ZnS (sphalerite, F-43m): band gap 3.6 eV.", "Measured on ZnS (phase not stated): band gap 3.68 eV (300 K).", "Measured on ZnS (sphalerite, F-43m): band gap 3.8 eV (p-type)."], "ground_state": {"method": "r²SCAN", "program": "dft", "energy_above_hull_meV_per_atom": 0, "band_gap_eV": 2.71, "magnetic_order": "none"}, "notes_on_the_results": {"notes": ["The gap with spin–orbit coupling is HSE06's, less the 0.02 eV that the coupling takes from the gap in r²SCAN on this structure."]}, "run_times": {"this_property": ["HSE06 single point (48 atoms, 25 k-points): 51 s on 32 vCPUs (Intel Xeon).", "r²SCAN+SOC single point with band energies (48 atoms, 36 k-points, with a search for the band edges over many further k-points): 5.4 min on 16 vCPUs (Intel Xeon).", "Together these used 1.9 vCPU-hours.", "Of these, the runs added for a study of the band edges with spin–orbit coupling (methods run: r²SCAN+SOC) used 87 vCPU-minutes.", "A calculation may also rest on runs that weren't added for it."]}}